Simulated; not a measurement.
{"title": "Solution and diffusion of H in amorphous Ni₅₀Zr₅₀", "host": "amorphous Ni₅₀Zr₅₀", "guest": "H", "method": "Plane-wave PAW DFT in VASP 6.6.1, as means over periodic cells of 100 to 120 atoms that learned potentials quenched. The learned potential PET-MAD-S 1.6 mapped the guest's sites and hops. r²SCAN chose among them, and relaxed the lowest site and the highest saddle. PBEsol and RPBE are single points on those structures, scaled to their own volumes of the host, and may themselves prefer others. The searches, relaxations and vibrations used 400 eV, the k-point (¼, ¼, ¼), Gaussian smearing of 0.15 eV and, for most elements, cheaper PAW files. The final single points used 500 eV, a shifted 2×2×2 mesh and smearing of 0.1 eV, extrapolated to none, with the files H_GW, Ni, Zr_sv. Atoms were moved without spin. r²SCAN's final run was repeated from starting moments for the glass alone, and for another structure if that or a rough test of its own gained over 0.01 eV. The lower counts, and the other methods have no spin. r²SCAN favours moments, so a few μB in a cell needn't mean that the real glass is magnetic. The potential's own forces on the glass alone were subtracted from it, and we added weak springs against the glass's rearrangements, which it puts too low. Sites and tops were ranked by DFT's single points, less the potential's estimate of their further relaxation, and it also chose the steps of DFT's relaxations. The highest saddle was converged on DFT's forces, has a negative curvature along its mode, and was relaxed to both sides. The energies of the other sites and tops are r²SCAN's single points at structures that the potential relaxed, and so are too high, and can lie over the converged saddle. The chain's neighbours and jumps are all the potential's, and its sample of places is spread evenly over the potential's ranking.", "lab_check": "Its check against measurements missed. With zero-point terms, the main method's activation energies for H's hops in Pd–Si, Pd–Cu–Si and Fe–Ni–B were off by +32, +43 and −3%, or 26% on average, for a mark of 25% that was set beforehand. Four of those six measurements are of local hops, and against the two of long-range diffusion ours are about 50 and 80% too high. Near room temperature D was too low in all four glasses, by about 4 times (Fe–Ni–B), 30 (Pd–Si), several hundred or more (Ni–P) and 10⁵ (Ni–Zr, whose samples had less Zr and a few per cent of H). As effective barriers those are 34% too high on average, for the same mark, and their differences between the glasses were worse than a guess of none. In Pd–Si, r²SCAN's solution energy matched one that we derived from an isotherm, which is unsure by about 30%, while PBEsol's was 140% deeper and RPBE's about zero. The measured Fe–Ni glasses mostly had P or Mo too. A sample's H may fill its deepest sites, and against heavily loaded Ni–Zr and Ti–Ni our activation energies are about 70% higher.", "known_errors": "Six cells with H, O or F were repeated in r²SCAN in four ways: on a 3×3×3 mesh, at 600 eV with more exact PAW files, relaxed on the final settings, and in a second program (our DFT code). The activation energy of diffusion moved by at most 0.08 eV or 6%, and the solution energy by at most 0.03 eV or 14% for H, and 0.11 eV or 3% for O and F. The search can err by more. A harder map, from another seed, changed neither energy in three cells with H. In six with O or F it left the solution energy alone, and changed the activation energy by −7 to +3%, or once by −13% through a fall of the glass's own. In three with Cl it moved the solution energy by −0.9 to +0.2 eV (up to 70%), and the activation energy by −8 to +39%. Relaxing four more sites in DFT gave a lower total energy in 2 of 12 cells with O or F, by 8 and 24% of the activation energy, perhaps through falls of the glass's own. No other guest had these tests. They came before a further search, with the guest in each host atom's place, which a cell names if it had it. Between the cells of one glass, the activation energy of diffusion has a standard deviation of about 15%. The solution energy's is 0.06 eV for H in alloys and 0.2 eV in nitrides and carbides (of a typical 0.4 eV), 0.2 to 0.3 eV for N, O and F (about 10%), 0.3 to 0.4 eV for B, C and Cl (35 to 50%), and 0.2, 0.45 and 0.7 eV for He, S and Ar (about 20%). Br's is 0.7 eV, as large as its typical value. A smaller difference between two hosts may be chance.", "the_host": {"cells": "3 periodic cells with no surface, chosen from four or five for a low energy and no strong Bragg peak, though so small a cell can be partly ordered or demixed. Learned potentials quenched them from the melt (NEP89, under 1 GPa, at about 1, 20 and 30 K/ps). The learned PET-MAD-S 1.6 annealed each briefly and kept whichever of 380 or more local disturbances, swaps of unlike atoms among them, lowered it, and r²SCAN relaxed it to about zero stress, in our DFT code, which also gave its density and modulus. Such a glass can still settle further, and a deposited film can be more porous, less pure or crystalline.", "atoms_in_a_cell": {"Ni": 50, "Zr": 50}, "density_g_cm3": 7.52, "rough_bulk_modulus_GPa": 140.0}, "definitions": "The guest is one added, neutral atom in a cell of fixed size. No atom is taken out, so a slow reaction with the film could end lower. Its solution energy is that of the lowest site found, over the glass and one atom's share of H₂ gas, in the same method. The activation energy of permeation is that of the highest saddle on the lowest chain of hops found that repeats without end, in whichever direction is easiest, from the same zero, and can be negative. That of diffusion is the difference of the two. Both are for a dilute guest that has found the lowest site, with no pores, surfaces or other guests, and none of the three includes vibrations. A chain restores the glass once in each period, so any easier way that leaves it changed, as by trading places with its atoms, is missed. Sites at which the potential shows that the glass has had a fall of its own aren't used. Where DFT still finds that the glass's moves at the site or the saddle lower it without the guest, that energy counts from the lower glass. The guest's own damage can hide such a fall, and none is taken out of the total energies of the chain and the other places. Vibrations are the guest's own, harmonic, with the host held, and at the saddle the two highest count. All three can be real there, since the unstable mode also moves the host. A zero-point term is to be added to its energy. D can be off by several orders of magnitude, and by most when cold. It's the chain's mean squared jump times the quantum harmonic rate from the lowest site over the highest saddle, with no tunnelling, no other sites filled and no other saddles. Its mean over the cells is geometric. A partial volume comes from the rise in pressure and the host's rough bulk modulus, and so does the estimated change at a relaxed volume, which isn't included in any value. Neighbours are at most 15% farther than the nearest atom, or 28% once each distance is divided by the sum of the two covalent radii. atoms_near gives the x, y and z from the guest, in Å, of the atoms within 3.4 Å. Charges are Bader's.", "means_over_the_cells": {"solution_energy_eV": {"r²SCAN": -0.89, "PBEsol": -0.95, "RPBE": -0.66}, "activation_energy_of_permeation_eV": {"r²SCAN": -0.17, "PBEsol": -0.27, "RPBE": 0.0}, "activation_energy_of_diffusion_eV": {"r²SCAN": 0.72, "PBEsol": 0.68, "RPBE": 0.66}, "zero-point_terms_eV": {"r²SCAN": {"solution_energy": 0.07, "activation_energy_of_permeation": 0.03, "activation_energy_of_diffusion": -0.03}}, "log10_of_D_in_m²_per_s": {"25 °C": {"r²SCAN": -18.6, "PBEsol": -17.9, "RPBE": -17.5, "spread": 1.1}, "100 °C": {"r²SCAN": -16.1, "PBEsol": -15.6, "RPBE": -15.3, "spread": 0.9}, "400 °C": {"r²SCAN": -11.8, "PBEsol": -11.5, "RPBE": -11.3, "spread": 0.5}}, "log10_of_the_ideal_gas's_pressure_in_bar_that_half_fills_the_lowest_site": {"25 °C": {"r²SCAN": -22.5, "PBEsol": -24.4, "RPBE": -14.6, "spread": 9.7}, "100 °C": {"r²SCAN": -16.6, "PBEsol": -18.1, "RPBE": -10.3, "spread": 7.8}, "400 °C": {"r²SCAN": -6.0, "PBEsol": -6.9, "RPBE": -2.6, "spread": 4.3}}}, "methods_agree_on_the_sign_of": {"solution_energy": true, "activation_energy_of_permeation": false}, "methods'_spread_as_a_%_of_the_activation_energy_of_diffusion": 9, "by_cell": {"cell 1": {"search": "On the potential, 409 starts, 100 shakes of the lower sites and 494 rough paths gave sites at 256 places over 1 Å apart, and 64 saddles. No saddles were found to join 1 of the paths that were refined, which count by their highest points.", "solution_energy_eV": {"r²SCAN": -0.83, "PBEsol": -0.92, "RPBE": -0.62}, "activation_energy_of_permeation_eV": {"r²SCAN": -0.14, "PBEsol": -0.24, "RPBE": 0.06}, "activation_energy_of_diffusion_eV": {"r²SCAN": 0.69, "PBEsol": 0.68, "RPBE": 0.68}, "r²SCAN": {"lowest_site": {"neighbours_Å": "Zr 2.05, Zr 2.09, Zr 2.16, Zr 2.16", "charge_e": -0.77, "cell's_moment_μB": {"with_the_guest": 0.0, "glass_alone": 0.0}, "wavenumbers_per_cm": "891, 951, 1295", "partial_volume_Å³": 0.4, "estimated_change_at_a_relaxed_volume_eV": 0.0, "host's_largest_move_Å": "Zr 0.09", "without_the_guest": "the glass relaxes back", "atoms_near": "Zr -2.05 0.09 -0.15; Zr 1.20 -0.25 1.69; Zr 0.12 -1.92 -0.97; Zr 0.55 1.88 -0.91; Ni -0.90 -0.05 -2.72; Ni 2.67 -0.82 -0.84; Ni 2.86 1.26 0.25; Ni -1.83 2.76 -0.10; Zr -0.96 2.15 2.40; Zr -1.61 -2.17 2.07"}, "highest_saddle": {"neighbours_Å": "Ni 1.57, Zr 2.03, Zr 2.10", "charge_e": -0.56, "cell's_moment_μB": {"with_the_guest": 0.0, "glass_alone": 0.0}, "wavenumbers_per_cm": "629i, 1139, 1594", "partial_volume_Å³": 2.5, "estimated_change_at_a_relaxed_volume_eV": 0.0, "host's_largest_move_Å": "Ni 0.20", "without_the_guest": "the glass relaxes back", "atoms_near": "Ni 1.11 1.10 -0.12; Zr 0.23 -2.01 0.20; Zr -1.74 0.93 0.71; Ni -0.69 1.77 -1.75; Zr 1.04 -0.04 -2.50; Zr 1.27 0.49 2.36; Ni -2.18 -1.63 1.07; Zr -1.92 -1.31 -2.02; Ni -0.09 3.10 0.69; Zr 3.15 -0.69 0.02"}, "total_energies_over_the_lowest_site's_on_the_searches'_settings_eV": {"an_even_sample_of_the_places": [["1 Ni, 3 Zr", 0.26], ["1 Ni, 3 Zr", 0.42], ["1 Ni, 4 Zr", 0.52], ["1 Ni, 3 Zr", 0.51], ["2 Ni, 3 Zr", 0.52], ["1 Ni, 4 Zr", 0.5], ["1 Ni, 3 Zr", 0.71], ["3 Ni, 2 Zr", 0.66], ["2 Ni, 2 Zr", 0.66], ["3 Ni, 3 Zr", 0.85]], "one_period_of_the_chain": [{"from": "1 Ni, 4 Zr", "site_eV": 0.38, "jump_Å": 1.9, "through": "1 Ni, 2 Zr", "converged_saddle_eV": 0.71}, {"from": "1 Ni, 3 Zr", "site_eV": 0.42, "jump_Å": 1.1, "through": "1 Ni, 3 Zr", "top_eV": 0.48}, {"from": "1 Ni, 4 Zr", "site_eV": 0.2, "jump_Å": 1.1, "through": "1 Ni, 3 Zr", "top_eV": 0.37}, {"from": "1 Ni, 3 Zr", "site_eV": 0.26, "jump_Å": 1.4, "through": "1 Ni, 2 Zr", "top_eV": 0.61}, {"from": "1 Ni, 3 Zr", "site_eV": 0.51, "jump_Å": 1.1, "through": "2 Ni, 3 Zr", "top_eV": 0.65}, {"from": "1 Ni, 3 Zr", "site_eV": 0.48, "jump_Å": 0.8, "saddle": "none on the potential"}, {"from": "1 Ni, 3 Zr", "site_eV": 0.4, "jump_Å": 1.1, "through": "1 Ni, 4 Zr", "top_eV": 0.51}, {"from": "1 Ni, 3 Zr", "site_eV": 0.41, "jump_Å": 0.9, "through": "2 Ni, 3 Zr", "top_eV": 0.5}, {"from": "1 Ni, 3 Zr", "site_eV": 0.41, "jump_Å": 1.9, "through": "1 Ni, 3 Zr", "top_eV": 0.68}, {"from": "1 Ni, 3 Zr", "site_eV": 0.3, "jump_Å": 1.3, "through": "1 Ni, 3 Zr", "top_eV": 0.36}, {"from": "4 Zr", "site_eV": 0.04, "jump_Å": 1.1, "through": "5 Zr", "top_eV": 0.15}, {"from": "4 Zr", "site_eV": 0.03, "jump_Å": 1.4, "through": "3 Zr", "top_eV": 0.31}, {"from": "4 Zr", "site_eV": 0.19, "jump_Å": 1.3, "through": "3 Zr", "top_eV": 0.31}, {"from": "4 Zr", "site_eV": 0.03, "jump_Å": 1.7, "through": "3 Zr", "top_eV": 0.42}]}}}, "cell 2": {"search": "On the potential, 419 starts, 100 shakes of the lower sites and 565 rough paths gave sites at 256 places over 1 Å apart, and 77 saddles. No saddles were found to join 2 of the paths that were refined, which count by their highest points.", "solution_energy_eV": {"r²SCAN": -0.92, "PBEsol": -0.97, "RPBE": -0.68}, "activation_energy_of_permeation_eV": {"r²SCAN": -0.13, "PBEsol": -0.23, "RPBE": 0.0}, "activation_energy_of_diffusion_eV": {"r²SCAN": 0.79, "PBEsol": 0.74, "RPBE": 0.67}, "r²SCAN": {"lowest_site": {"neighbours_Å": "Zr 2.05, Zr 2.08, Zr 2.10, Zr 2.19", "charge_e": -0.77, "cell's_moment_μB": {"with_the_guest": 0.0, "glass_alone": 0.0}, "wavenumbers_per_cm": "936, 1139, 1214", "partial_volume_Å³": 1.3, "estimated_change_at_a_relaxed_volume_eV": 0.0, "host's_largest_move_Å": "Ni 0.08", "without_the_guest": "the glass relaxes back", "atoms_near": "Zr -0.94 0.21 -1.81; Zr -1.38 0.10 1.55; Zr 1.49 1.46 0.26; Zr 0.83 -2.02 0.10; Ni 1.40 -0.33 2.17; Ni -1.97 -2.29 0.57; Ni 3.11 -0.82 0.12; Ni 0.11 2.08 2.48; Ni 0.46 -1.90 -2.62"}, "highest_saddle": {"neighbours_Å": "Zr 1.93, Zr 1.96, Zr 1.97", "charge_e": -0.69, "cell's_moment_μB": {"with_the_guest": 0.0, "glass_alone": 0.0}, "wavenumbers_per_cm": "512i, 1456, 1530", "partial_volume_Å³": 2.6, "estimated_change_at_a_relaxed_volume_eV": 0.0, "host's_largest_move_Å": "Ni 0.26", "without_the_guest": "the glass relaxes back", "atoms_near": "Zr -1.71 0.88 -0.18; Zr 1.26 -0.02 -1.50; Zr 0.08 -1.27 1.50; Ni -0.02 1.45 1.95; Ni 2.46 -0.55 0.78; Ni -1.09 0.15 -2.66; Zr 1.26 2.65 0.00; Zr -1.01 -2.29 -1.68; Ni -2.42 -1.73 0.54; Ni 1.31 -2.83 -0.31; Ni -0.45 2.50 -2.14"}, "total_energies_over_the_lowest_site's_on_the_searches'_settings_eV": {"an_even_sample_of_the_places": [["4 Zr", 0.23], ["1 Ni, 3 Zr", 0.51], ["1 Ni, 3 Zr", 0.58], ["2 Ni, 4 Zr", 0.48], ["2 Ni, 3 Zr", 0.54], ["1 Ni, 3 Zr", 0.6], ["1 Ni, 3 Zr", 0.75], ["2 Ni, 3 Zr", 0.79], ["2 Ni, 2 Zr", 0.85], ["2 Ni, 2 Zr", 0.93]], "one_period_of_the_chain": [{"from": "4 Zr", "site_eV": 0.45, "jump_Å": 1.8, "through": "3 Zr", "converged_saddle_eV": 0.78}, {"from": "1 Ni, 4 Zr", "site_eV": 0.57, "jump_Å": 2.0, "through": "1 Ni, 3 Zr", "top_eV": 0.74}, {"from": "1 Ni, 4 Zr", "site_eV": 0.44, "jump_Å": 1.8, "through": "3 Zr", "top_eV": 0.62}, {"from": "4 Zr", "site_eV": 0.23, "jump_Å": 1.3, "through": "3 Zr", "top_eV": 0.4}, {"from": "4 Zr", "site_eV": 0.21, "jump_Å": 1.6, "through": "3 Zr", "top_eV": 0.6}, {"from": "1 Ni, 4 Zr", "site_eV": 0.5, "jump_Å": 1.5, "through": "1 Ni, 2 Zr", "top_eV": 0.69}, {"from": "1 Ni, 4 Zr", "site_eV": 0.47, "jump_Å": 2.3, "through": "1 Ni, 3 Zr", "top_eV": 0.72}, {"from": "4 Zr", "site_eV": 0.35, "jump_Å": 1.4, "through": "3 Zr", "top_eV": 0.54}, {"from": "4 Zr", "site_eV": 0.25, "jump_Å": 1.2, "through": "3 Zr", "top_eV": 0.43}, {"from": "4 Zr", "site_eV": 0.34, "jump_Å": 1.4, "through": "1 Ni, 3 Zr", "top_eV": 0.67}, {"from": "1 Ni, 3 Zr", "site_eV": 0.56, "jump_Å": 0.9, "through": "1 Ni, 4 Zr", "top_eV": 0.53}, {"from": "1 Ni, 3 Zr", "site_eV": 0.42, "jump_Å": 2.2, "through": "1 Ni, 2 Zr", "top_eV": 0.64}, {"from": "4 Zr", "site_eV": 0.02, "jump_Å": 1.5, "through": "3 Zr", "top_eV": 0.26}, {"from": "4 Zr", "site_eV": 0.26, "jump_Å": 1.2, "through": "1 Ni, 3 Zr", "top_eV": 0.52}, {"from": "1 Ni, 4 Zr", "site_eV": 0.47, "jump_Å": 1.2, "through": "1 Ni, 5 Zr", "top_eV": 0.51}, {"from": "1 Ni, 3 Zr", "site_eV": 0.48, "jump_Å": 0.8, "through": "1 Ni, 4 Zr", "top_eV": 0.47}, {"from": "1 Ni, 3 Zr", "site_eV": 0.49, "jump_Å": 0.7, "through": "2 Ni, 3 Zr", "top_eV": 0.52}, {"from": "1 Ni, 3 Zr", "site_eV": 0.48, "jump_Å": 1.4, "through": "1 Ni, 2 Zr", "top_eV": 0.7}, {"from": "1 Ni, 3 Zr", "site_eV": 0.55, "jump_Å": 1.1, "through": "1 Ni, 3 Zr", "rough_path's_top_eV": 0.56}, {"from": "1 Ni, 3 Zr", "site_eV": 0.51, "jump_Å": 0.7, "through": "1 Ni, 4 Zr", "top_eV": 0.54}]}}}, "cell 3": {"search": "On the potential, 413 starts, 100 shakes of the lower sites and 866 rough paths gave sites at 249 places over 1 Å apart, and 67 saddles. No saddles were found to join 5 of the paths that were refined, which count by their highest points.", "solution_energy_eV": {"r²SCAN": -0.92, "PBEsol": -0.95, "RPBE": -0.68}, "activation_energy_of_permeation_eV": {"r²SCAN": -0.23, "PBEsol": -0.32, "RPBE": -0.06}, "activation_energy_of_diffusion_eV": {"r²SCAN": 0.69, "PBEsol": 0.63, "RPBE": 0.62}, "r²SCAN": {"lowest_site": {"neighbours_Å": "Zr 2.03, Zr 2.05, Zr 2.11, Zr 2.12", "charge_e": -0.75, "cell's_moment_μB": {"with_the_guest": 0.0, "glass_alone": 0.0}, "wavenumbers_per_cm": "1053, 1170, 1240", "partial_volume_Å³": 1.3, "estimated_change_at_a_relaxed_volume_eV": 0.0, "host's_largest_move_Å": "Ni 0.67", "without_the_guest": "the glass relaxes to another state, at -0.09 eV on the searches' settings", "atoms_near": "Zr 0.77 1.73 0.74; Zr -1.69 0.71 -0.92; Zr -0.73 -1.31 1.48; Zr 1.69 -0.75 -1.03; Ni 1.87 -0.45 2.16; Ni 0.22 -2.87 -0.55; Ni -1.36 1.99 1.95; Ni -0.16 -0.92 -2.97; Ni 2.38 1.72 -1.52"}, "highest_saddle": {"neighbours_Å": "Ni 1.65, Zr 2.06, Zr 2.08, Zr 2.14", "charge_e": -0.61, "cell's_moment_μB": {"with_the_guest": 0.0, "glass_alone": 0.0}, "wavenumbers_per_cm": "538, 1161, 1371", "partial_volume_Å³": 2.6, "estimated_change_at_a_relaxed_volume_eV": 0.0, "host's_largest_move_Å": "Zr 0.10", "without_the_guest": "the glass relaxes back", "atoms_near": "Ni 0.03 1.56 -0.53; Zr -1.99 0.04 -0.54; Zr 1.50 0.36 1.40; Zr 0.69 -1.80 -0.93; Ni 0.04 -1.51 2.43; Zr 2.21 1.34 -1.75; Zr -1.93 0.31 2.57; Ni 3.13 -0.89 -0.17; Zr -0.27 0.21 -3.25"}, "total_energies_over_the_lowest_site's_on_the_searches'_settings_eV": {"an_even_sample_of_the_places": [["4 Zr", 0.65], ["1 Ni, 3 Zr", 0.56], ["2 Ni, 4 Zr", 0.65], ["1 Ni, 3 Zr", 0.64], ["2 Ni, 4 Zr", 0.59], ["2 Ni, 3 Zr", 0.72], ["1 Ni, 3 Zr", 0.81], ["1 Ni, 3 Zr", 0.82], ["2 Ni, 3 Zr", 0.87], ["2 Ni, 2 Zr", 0.92]], "one_period_of_the_chain": [{"from": "1 Ni, 4 Zr", "site_eV": 0.78, "jump_Å": 0.8, "through": "1 Ni, 3 Zr", "converged_saddle_eV": 0.8}, {"from": "1 Ni, 3 Zr", "site_eV": 0.83, "jump_Å": 1.4, "through": "1 Ni, 3 Zr", "converged_saddle_eV": 0.55}, {"from": "4 Zr", "site_eV": 0.66, "jump_Å": 0.0, "saddle": "none on the potential"}, {"from": "4 Zr", "site_eV": 0.65, "jump_Å": 2.2, "through": "3 Zr", "rough_path's_top_eV": 0.73}, {"from": "1 Ni, 4 Zr", "site_eV": 0.43, "jump_Å": 2.0, "through": "3 Zr", "rough_path's_top_eV": 0.43}, {"from": "4 Zr", "site_eV": 0.39, "jump_Å": 1.9, "through": "1 Ni, 2 Zr", "top_eV": 0.74}, {"from": "1 Ni, 3 Zr", "site_eV": 0.62, "jump_Å": 1.1, "through": "1 Ni, 4 Zr", "top_eV": 0.65}, {"from": "1 Ni, 3 Zr", "site_eV": 0.58, "jump_Å": 1.2, "through": "1 Ni, 3 Zr", "top_eV": 0.64}, {"from": "4 Zr", "site_eV": 0.29, "jump_Å": 0.9, "saddle": "none on the potential"}, {"from": "1 Ni, 3 Zr", "site_eV": 0.53, "jump_Å": 1.3, "through": "1 Ni, 4 Zr", "top_eV": 0.71}, {"from": "1 Ni, 3 Zr", "site_eV": 0.57, "jump_Å": 1.2, "through": "1 Ni, 4 Zr", "top_eV": 0.66}, {"from": "1 Ni, 3 Zr", "site_eV": 0.61, "jump_Å": 1.2, "through": "1 Ni, 3 Zr", "top_eV": 0.68}, {"from": "4 Zr", "site_eV": 0.38, "jump_Å": 1.3, "through": "1 Ni, 3 Zr", "top_eV": 0.64}, {"from": "1 Ni, 3 Zr", "site_eV": 0.46, "jump_Å": 1.3, "through": "1 Ni, 2 Zr", "top_eV": 0.75}, {"from": "1 Ni, 3 Zr", "site_eV": 0.62, "jump_Å": 1.1, "through": "1 Ni, 4 Zr", "top_eV": 0.67}, {"from": "1 Ni, 3 Zr", "site_eV": 0.58, "jump_Å": 1.5, "through": "1 Ni, 3 Zr", "top_eV": 0.79}, {"from": "1 Ni, 4 Zr", "site_eV": 0.49, "jump_Å": 0.8, "saddle": "none on the potential"}, {"from": "2 Ni, 3 Zr", "site_eV": 0.64, "jump_Å": 1.7, "through": "1 Ni, 4 Zr", "rough_path's_top_eV": 0.78}]}}}}, "doubts": ["Some of these results are doubtful; see the notes after them."], "notes_on_the_results": {"doubts": ["In cell 3, some or all of the glass's moves at the lowest site lead, without the guest, to a state 0.10 eV lower in r²SCAN. That energy counts from the lower glass, and the values that rest on it are unsure by as much."]}, "run_times": ["r²SCAN relaxation of the glass alone, in VASP, 3 runs (100 atoms): 781 to 1,090 s each on 16 vCPUs (AMD EPYC, Intel Xeon).", "a map of the guest's sites and hops on the learned potential PET-MAD-S 1.6, 3 runs (101 atoms): 1,889 to 6,968 s each on 32 vCPUs (Intel Xeon).", "r²SCAN single points, relaxations and vibrations at the guest's sites, in VASP, 3 runs (101 atoms): 4,395 to 5,159 s each on 32 vCPUs (AMD EPYC, Intel Xeon).", "final r²SCAN single point without spin, in VASP, 10 runs (100 to 101 atoms): 1,543 to 3,716 s each on 32 vCPUs (AMD EPYC, Intel Xeon).", "final r²SCAN single point with spin, in VASP, 3 runs (100 atoms): 4,635 to 12,361 s each on 32 vCPUs (AMD EPYC).", "r²SCAN single points with and without spin, in VASP, 7 runs (100 to 101 atoms): 1,026 to 2,049 s each on 16 vCPUs (AMD EPYC, Intel Xeon).", "final PBEsol single point without spin, in VASP, 10 runs (100 to 101 atoms): 515 to 972 s each on 32 vCPUs (AMD EPYC, Intel Xeon).", "final RPBE single point without spin, in VASP, 10 runs (100 to 101 atoms): 645 to 1,018 s each on 32 vCPUs (AMD EPYC, Intel Xeon).", "r²SCAN relaxation of the glass with its guest taken out, in VASP, 9 runs (100 atoms): 799 to 2,997 s each on 16 vCPUs (AMD EPYC, Intel Xeon).", "r²SCAN single points, saddles and vibrations along the guest's chains of hops, in VASP, 3 runs (101 atoms): 7,013 to 35,130 s each on 32 vCPUs (AMD EPYC, Intel Xeon).", "r²SCAN single points of the guest's gas or crystal, in VASP (2 atoms): 302 s on 16 vCPUs (AMD EPYC).", "PBEsol single points of the guest's gas or crystal, in VASP (2 atoms): 202 s on 16 vCPUs (AMD EPYC).", "RPBE single points of the guest's gas or crystal, in VASP (2 atoms): 217 s on 16 vCPUs (AMD EPYC)."]}